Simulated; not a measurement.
{"formula": "CdMn3Br8", "space_group": "R-3m", "property": "altermagnetism and spin splitting", "method": {"name": "r²SCAN+U+rVV10 (U = 1.7 eV on Mn)", "program": "dft", "known_error": "Its classing of a given order agreed with a second analysis for all 137 antiferromagnets in our tests, so it is as sure as the calculated order and structure."}, "notes": ["These values belong to the calculated collinear order, which may well not be the real one, and another order would have others.", "The remaining notes are on the crystal's structure and ground state.", "In our tests on five chlorides and bromides, the gap in r²SCAN with a U was up to 1.5 eV too narrow.", "r²SCAN+U+rVV10 can choose the wrong magnetic order, or give one to a crystal that really has none."], "structure": {"cell": {"a": 7.788, "c": 18.819}, "sites": [["Cd", "3a", 0, 0, 0], ["Mn", "9e", 0.5, 0, 0], ["Br", "6c", 0, 0, 0.253], ["Br", "18h", 0.1628, 0.8372, 0.5851]], "relaxed_in": "r²SCAN+U+rVV10 (U = 1.7 eV on Mn)", "starting_structure": "a calculated one from the Alexandria database"}, "values": {"is_altermagnet": false, "largest_spin_moment_within_a_sphere_μB": 4.57}, "ground_state": {"method": "r²SCAN+U+rVV10", "program": "dft", "energy_above_hull_meV_per_atom": 3, "magnetic_order": "antiferromagnetic"}, "notes_on_the_results": {"notes": ["In the calculated order, spins are parallel out to 3.89 Å, and opposed in all of the Mn–Mn pairs at 6.66 Å and in none at 6.74 Å. The real crystal's pattern can be another.", "It isn't an altermagnet, since a translation takes one spin's atoms to the other's, which makes the two spins' bands the same at every k-point. None of the orders that were searched is one."]}}